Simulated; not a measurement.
{"formula": "Ga3AlO6", "space_group": "P-1", "property": "surface energy and band edges", "of": {"face": "(0 1 1)", "termination": "Ga, with O at 0.59 Å beneath it as cut"}, "method": {"name": "r²SCAN on a slab, with HSE06 for the band edges that are marked so", "program": "dft", "known_error": "In our tests on ten faces, ionisation energies were on average 0.4 eV off in HSE06 and 0.8 in r²SCAN, and up to 1.1 and 1.7 too low (MgO), and seven faces' affinities 0.3 and 0.4 eV off on average, and up to 0.9 and 1.2; the surface energy is untested."}, "notes": ["The band edges are the crystal's own, and leave out the face's states in the gap.", "The cut breaks 9.2 Ga–O (1.86 to 1.87 Å) bonds per nm², for the two new faces together.", "The slab is bare and stoichiometric. A learned potential (PET-OMat) chose its cut and starting positions, from which r²SCAN relaxed it, with its middle held. A reconstruction may have been missed.", "The remaining notes are on the crystal's structure and ground state.", "The gap in r²SCAN is typically 20 to 30% too narrow, by our tests."], "structure": {"cell": {"a": 6.001, "b": 6.244, "c": 6.498, "alpha": 71.31, "beta": 62.51, "gamma": 76.06}, "sites": [["Ga", "2i", 0.0764, 0.3186, 0.1892], ["Ga", "2i", 0.1054, 0.1787, 0.7049], ["Ga", "2i", 0.401, 0.8149, 0.2957], ["Al", "2i", 0.4206, 0.6808, 0.8207], ["O", "2i", 0.0618, 0.6551, 0.0613], ["O", "2i", 0.1294, 0.9929, 0.248], ["O", "2i", 0.2335, 0.3286, 0.3884], ["O", "2i", 0.2851, 0.6709, 0.6145], ["O", "2i", 0.3706, 0.998, 0.7633], ["O", "2i", 0.4497, 0.352, 0.9365]], "relaxed_in": "r²SCAN", "starting_structure": "an ordered model of a disordered alloy, made by putting other elements into a structure from the Materials Project or the Crystallography Open Database and relaxing it with the learned potential PET-OMat", "slab": {"atoms": 100, "thickness_A": 23.3, "surface_cell": {"a": 6.0, "b": 7.43, "gamma": 101.6}}}, "values": {"surface_energy_J_per_m2": 1.18, "ionisation_energy_eV": 8.2, "electron_affinity_eV": 4.72, "ionisation_energy_hse06_eV": 9.06, "electron_affinity_hse06_eV": 4.42, "gap_at_face_eV": 3.04, "filled_surface_states_above_valence_top_eV": 0.44, "tensile_surface_stress_averaged_over_directions_N_per_m": -2.4, "outer_atoms_move_out_from_slab_middle_A": {"Ga": -0.63}}, "ground_state": {"method": "r²SCAN", "program": "dft", "energy_above_hull_meV_per_atom": 3, "magnetic_order": "none"}, "notes_on_the_results": {"notes": ["Relaxing forms new Ga–O bonds of 2.04 Å in place of severed ones."]}, "run_times": {"this_property": ["The learned potential PET-OMat, first guess at the structure, which DFT may not use (20 atoms): 10 s on 4 vCPUs (Intel Xeon).", "The learned potential PET-OMat, screening and relaxations of candidate slabs, 4 runs: from 2.4 min (at most 128 atoms, 1 face) to 7.4 min (at most 128 atoms, 13 faces) on 16 vCPUs, summing to 18 min.", "r²SCAN relaxation in a fixed cell (40 atoms, 9 k-points, cell with vacuum, 4 steps): 25 s on 4 vCPUs (Intel Xeon 6975P-C).", "r²SCAN relaxation in a fixed cell, 5 runs (9 k-points, cell with vacuum): from 14 s (40 atoms, 5 steps) to 39 s (100 atoms, 5 steps) on 16 vCPUs, summing to 1.8 min.", "r²SCAN single point, 5 runs: from 12 s (20 atoms, 80 k-points) to 45 s (40 atoms, 16 k-points, cell with vacuum) on 4 vCPUs, summing to 1.7 min.", "r²SCAN single point, 7 runs: from 7 s (20 atoms, 80 k-points) to 55 s (100 atoms, 12 k-points, cell with vacuum) on 16 vCPUs, summing to 2.3 min.", "r²SCAN single point with band energies, 3 runs (bands at 20 k-points, cell with vacuum): from 32 s (60 atoms, 16 k-points) to 57 s (100 atoms, 12 k-points) on 16 vCPUs (AMD EPYC), summing to 2.1 min.", "r²SCAN single point with band energies, 2 runs (20 atoms, bands at 1 k-point): 8 s (3×3×3 k-mesh) and 11 s (48 k-points) on 4 vCPUs (AMD EPYC).", "HSE06 single point with band energies (20 atoms, 3×3×3 k-mesh, bands at 2 k-points): 18 s on 16 vCPUs (Intel Xeon).", "HSE06 single point, 3 runs (4 k-points, cell with vacuum): from 3.8 min (40 atoms) to 8.5 min (60 atoms) on 16 vCPUs (AMD EPYC), summing to 17 min.", "Together these used 11 vCPU-hours.", "These runs were for 3 cuts of its faces together."]}}